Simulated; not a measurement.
{"series": "Permittivity and gap: rutile TiO₂ with 2 M for Ti and 1 O vacancy in 8 formula units, in the lowest arrangement found, as a (101) film clamped to the lattice of SnO₂", "what_changes": "M", "about": "These values are gathered from the members' own records, and the series may have further members that aren't given here. A pair of members is compared in the methods that have both. The methods disagree on it if two put it in opposite orders, each by more than any stated margin, and it's otherwise too close to tell if one is within that margin. Signs are counted likewise. A percentage is null where the mean size is within the margin. Agreement between methods doesn't show that they're right.", "quantities": [{"quantity": "1000 over the static permittivity normal to the film", "methods_and_checks": ["DFT in VASP at 0 K, in small ordered cells, from structures that the learned potential PET-MAD proposed. Each functional has its own relaxations. A ferroelectric cell's permittivity is that of one frozen domain. So a dopant or strain that makes it more polar can lower it here, and yet raise it at room temperature, by bringing the Curie point nearer. No such permittivity has a check against measurements. Of the checks against measurements that bear on such cells, r²SCAN+rVV10 passed 1 and missed 4, as the members' records say. It missed the check of changes with doping and alloying. A doped cell is one arrangement in one shape of cell, either of which can decide the sign of a change. Undoped rutile TiO₂ is much too soft here. Its permittivity in r²SCAN+rVV10 is about 270 along a and 440 along c, against a measured 90 and 167 at room temperature, and 115 and 251 at 4 K (Samara and Peercy). So it probably turns polar too readily with strain or dopants. In PBEsol even the stress-free crystal distorts, by its vibration at (½, ½, ¼), which the real one doesn't."], "members": [{"member": "Al", "note": "As the cell repeats, its added Al atoms form endless sheets of sites under 4.7 Å apart. By formal charges, its ions' shifts give a polarisation in µC/cm² of 21.6 in r²SCAN+rVV10, 23.8 in PBEsol and 21.1 in the LDA. Since the film keeps the shear of its dopants' order, lengths in its plane differ by up to 1.2% in r²SCAN+rVV10 from those of an unsheared film on that electrode, whose permittivity could differ by tens of percent. Its own record lists a doubt.", "r²SCAN+rVV10": 13.4, "PBEsol": 14.1, "LDA": 13.2}, {"member": "Ga", "note": "As the cell repeats, its added Ga atoms form endless rows of sites under 4.7 Å apart. By formal charges, its ions' shifts give a polarisation in µC/cm² of 20.7 in r²SCAN+rVV10, 24.9 in PBEsol and 21.9 in the LDA. Since the film keeps the shear of its dopants' order, lengths in its plane differ by up to 1.3% in r²SCAN+rVV10 from those of an unsheared film on that electrode, whose permittivity could differ by tens of percent. Its own record lists a doubt.", "PBEsol": 18.5, "LDA": 17.2}, {"member": "La", "note": "By formal charges, its ions' shifts give a polarisation in µC/cm² of 11.8 in r²SCAN+rVV10, 10.6 in PBEsol and 11.5 in the LDA. Since the film keeps the shear of its dopants' order, lengths in its plane differ by up to 7.8% in r²SCAN+rVV10 from those of an unsheared film on that electrode, whose permittivity could differ by tens of percent. Its own record lists a doubt.", "r²SCAN+rVV10": 33.4, "PBEsol": 32.7, "LDA": 37.2}, {"member": "Sc", "note": "As the cell repeats, its added Sc atoms form endless sheets of sites under 4.7 Å apart. By formal charges, its ions' shifts give a polarisation in µC/cm² of 8.2 in r²SCAN+rVV10, 8.1 in PBEsol and 7.4 in the LDA. Since the film keeps the shear of its dopants' order, lengths in its plane differ by up to 2.6% in r²SCAN+rVV10 from those of an unsheared film on that electrode, whose permittivity could differ by tens of percent. Its own record lists a doubt.", "r²SCAN+rVV10": 25.5, "PBEsol": 22.7, "LDA": 26.2}, {"member": "Y", "note": "As the cell repeats, its added Y atoms form endless sheets of sites under 4.7 Å apart. By formal charges, its ions' shifts give a polarisation in µC/cm² of 10.3 in r²SCAN+rVV10, 9.8 in PBEsol and 9.3 in the LDA. Since the film keeps the shear of its dopants' order, lengths in its plane differ by up to 4.5% in r²SCAN+rVV10 from those of an unsheared film on that electrode, whose permittivity could differ by tens of percent. Its own record lists a doubt.", "r²SCAN+rVV10": 25.2, "PBEsol": 24.8, "LDA": 28.2}]}, {"quantity": "1000 over the mean static permittivity", "methods_and_checks": ["DFT in VASP at 0 K, in small ordered cells, from structures that the learned potential PET-MAD proposed. Each functional has its own relaxations. A ferroelectric cell's permittivity is that of one frozen domain. So a dopant or strain that makes it more polar can lower it here, and yet raise it at room temperature, by bringing the Curie point nearer. No such permittivity has a check against measurements. Of the checks against measurements that bear on such cells, r²SCAN+rVV10 passed 1 and missed 4, as the members' records say. It missed the check of changes with doping and alloying. A doped cell is one arrangement in one shape of cell, either of which can decide the sign of a change. Undoped rutile TiO₂ is much too soft here. Its permittivity in r²SCAN+rVV10 is about 270 along a and 440 along c, against a measured 90 and 167 at room temperature, and 115 and 251 at 4 K (Samara and Peercy). So it probably turns polar too readily with strain or dopants. In PBEsol even the stress-free crystal distorts, by its vibration at (½, ½, ¼), which the real one doesn't."], "members": [{"member": "Al", "note": "As the cell repeats, its added Al atoms form endless sheets of sites under 4.7 Å apart. By formal charges, its ions' shifts give a polarisation in µC/cm² of 21.6 in r²SCAN+rVV10, 23.8 in PBEsol and 21.1 in the LDA. Since the film keeps the shear of its dopants' order, lengths in its plane differ by up to 1.2% in r²SCAN+rVV10 from those of an unsheared film on that electrode, whose permittivity could differ by tens of percent. Its own record lists a doubt.", "r²SCAN+rVV10": 15.9, "PBEsol": 17.3, "LDA": 15.5}, {"member": "Ga", "note": "As the cell repeats, its added Ga atoms form endless rows of sites under 4.7 Å apart. By formal charges, its ions' shifts give a polarisation in µC/cm² of 20.7 in r²SCAN+rVV10, 24.9 in PBEsol and 21.9 in the LDA. Since the film keeps the shear of its dopants' order, lengths in its plane differ by up to 1.3% in r²SCAN+rVV10 from those of an unsheared film on that electrode, whose permittivity could differ by tens of percent. Its own record lists a doubt.", "r²SCAN+rVV10": 12.9, "PBEsol": 16.8, "LDA": 13.9}, {"member": "La", "note": "By formal charges, its ions' shifts give a polarisation in µC/cm² of 11.8 in r²SCAN+rVV10, 10.6 in PBEsol and 11.5 in the LDA. Since the film keeps the shear of its dopants' order, lengths in its plane differ by up to 7.8% in r²SCAN+rVV10 from those of an unsheared film on that electrode, whose permittivity could differ by tens of percent. Its own record lists a doubt.", "r²SCAN+rVV10": 43.2, "PBEsol": 42.2, "LDA": 45.6}, {"member": "Sc", "note": "As the cell repeats, its added Sc atoms form endless sheets of sites under 4.7 Å apart. By formal charges, its ions' shifts give a polarisation in µC/cm² of 8.2 in r²SCAN+rVV10, 8.1 in PBEsol and 7.4 in the LDA. Since the film keeps the shear of its dopants' order, lengths in its plane differ by up to 2.6% in r²SCAN+rVV10 from those of an unsheared film on that electrode, whose permittivity could differ by tens of percent. Its own record lists a doubt.", "r²SCAN+rVV10": 19.6, "PBEsol": 15.3, "LDA": 19.5}, {"member": "Y", "note": "As the cell repeats, its added Y atoms form endless sheets of sites under 4.7 Å apart. By formal charges, its ions' shifts give a polarisation in µC/cm² of 10.3 in r²SCAN+rVV10, 9.8 in PBEsol and 9.3 in the LDA. Since the film keeps the shear of its dopants' order, lengths in its plane differ by up to 4.5% in r²SCAN+rVV10 from those of an unsheared film on that electrode, whose permittivity could differ by tens of percent. Its own record lists a doubt.", "r²SCAN+rVV10": 28.7, "PBEsol": 27.5, "LDA": 30.3}], "agreement": {"margin": 0.5, "all methods": {"on_each_member's_sign": {"agree": 5, "disagree": 0}, "on_each_pair's_order": {"agree": 7, "disagree": 2, "too_close_to_tell": 1}}, "PBEsol against r²SCAN+rVV10": {"on_each_member's_sign": {"agree": 5, "disagree": 0}, "on_each_pair's_order": {"agree": 7, "disagree": 2, "too_close_to_tell": 1}, "mean_difference": -0.24, "mean_absolute_difference_as_percent_of_the_mean_size": 9.8, "mean_absolute_difference_in_changes_between_members_as_percent_of_their_mean_size": 25.9}, "LDA against r²SCAN+rVV10": {"on_each_member's_sign": {"agree": 5, "disagree": 0}, "on_each_pair's_order": {"agree": 10, "disagree": 0}, "mean_difference": 0.9, "mean_absolute_difference_as_percent_of_the_mean_size": 4.6, "mean_absolute_difference_in_changes_between_members_as_percent_of_their_mean_size": 9.9}}}, {"quantity": "the permittivity between fields of ±1 MV/cm normal to the film", "methods_and_checks": ["DFT in VASP at 0 K, in small ordered cells, from structures that the learned potential PET-MAD proposed. Each functional has its own relaxations. Of the checks against measurements that bear on such cells, r²SCAN+rVV10 passed none and missed 1, as the members' records say. A doped cell is one arrangement in one shape of cell, either of which can decide the sign of a change."], "members": [{"member": "Al", "note": "As the cell repeats, its added Al atoms form endless sheets of sites under 4.7 Å apart. Since the film keeps the shear of its dopants' order, lengths in its plane differ by up to 1.2% in r²SCAN+rVV10 from those of an unsheared film on that electrode, whose permittivity could differ by tens of percent. Its own record lists a doubt.", "r²SCAN+rVV10": 76.1, "PBEsol": 73.7, "LDA": 78.3}, {"member": "Ga", "note": "As the cell repeats, its added Ga atoms form endless rows of sites under 4.7 Å apart. Since the film keeps the shear of its dopants' order, lengths in its plane differ by up to 1.3% in r²SCAN+rVV10 from those of an unsheared film on that electrode, whose permittivity could differ by tens of percent. Its own record lists a doubt.", "PBEsol": 54.9, "LDA": 60.9}, {"member": "La", "note": "Since the film keeps the shear of its dopants' order, lengths in its plane differ by up to 7.8% in r²SCAN+rVV10 from those of an unsheared film on that electrode, whose permittivity could differ by tens of percent. Its own record lists a doubt.", "r²SCAN+rVV10": 29.8, "PBEsol": 30.5, "LDA": 26.8}, {"member": "Sc", "note": "As the cell repeats, its added Sc atoms form endless sheets of sites under 4.7 Å apart. Since the film keeps the shear of its dopants' order, lengths in its plane differ by up to 2.6% in r²SCAN+rVV10 from those of an unsheared film on that electrode, whose permittivity could differ by tens of percent. Its own record lists a doubt.", "r²SCAN+rVV10": 39.2, "PBEsol": 43.5, "LDA": 37.9}, {"member": "Y", "note": "As the cell repeats, its added Y atoms form endless sheets of sites under 4.7 Å apart. Since the film keeps the shear of its dopants' order, lengths in its plane differ by up to 4.5% in r²SCAN+rVV10 from those of an unsheared film on that electrode, whose permittivity could differ by tens of percent. Its own record lists a doubt.", "r²SCAN+rVV10": 39.5, "PBEsol": 40.1, "LDA": 35.3}]}, {"quantity": "the gap, in eV", "methods_and_checks": ["DFT in VASP at 0 K, in small ordered cells, from structures that the learned potential PET-MAD proposed. Each functional has its own relaxations, but for the hybrids and any G₀W₀, which are on the r²SCAN+rVV10 structures. Of the checks against measurements that bear on such cells, HSE06 passed 1 and missed none, as the members' records say. A doped cell is one arrangement in one shape of cell, either of which can decide the sign of a change."], "members": [{"member": "Al", "note": "As the cell repeats, its added Al atoms form endless sheets of sites under 4.7 Å apart. Since the film keeps the shear of its dopants' order, lengths in its plane differ by up to 1.2% in r²SCAN+rVV10 from those of an unsheared film on that electrode, whose permittivity could differ by tens of percent. Its own record lists a doubt.", "r²SCAN+rVV10": 2.62, "PBEsol": 2.29, "LDA": 2.18, "HSE06": 3.83, "dielectric-dependent hybrid": 3.93}, {"member": "Ga", "note": "As the cell repeats, its added Ga atoms form endless rows of sites under 4.7 Å apart. Since the film keeps the shear of its dopants' order, lengths in its plane differ by up to 1.3% in r²SCAN+rVV10 from those of an unsheared film on that electrode, whose permittivity could differ by tens of percent. Its own record lists a doubt.", "r²SCAN+rVV10": 2.59, "PBEsol": 2.27, "LDA": 2.17, "HSE06": 3.82, "dielectric-dependent hybrid": 3.77}, {"member": "La", "note": "Since the film keeps the shear of its dopants' order, lengths in its plane differ by up to 7.8% in r²SCAN+rVV10 from those of an unsheared film on that electrode, whose permittivity could differ by tens of percent. Its own record lists a doubt.", "r²SCAN+rVV10": 3.21, "PBEsol": 2.81, "LDA": 2.77, "HSE06": 4.45, "dielectric-dependent hybrid": 4.63}, {"member": "Sc", "note": "As the cell repeats, its added Sc atoms form endless sheets of sites under 4.7 Å apart. Since the film keeps the shear of its dopants' order, lengths in its plane differ by up to 2.6% in r²SCAN+rVV10 from those of an unsheared film on that electrode, whose permittivity could differ by tens of percent. Its own record lists a doubt.", "r²SCAN+rVV10": 2.71, "PBEsol": 2.36, "LDA": 2.29, "HSE06": 3.94, "dielectric-dependent hybrid": 3.92}, {"member": "Y", "note": "As the cell repeats, its added Y atoms form endless sheets of sites under 4.7 Å apart. Since the film keeps the shear of its dopants' order, lengths in its plane differ by up to 4.5% in r²SCAN+rVV10 from those of an unsheared film on that electrode, whose permittivity could differ by tens of percent. Its own record lists a doubt.", "r²SCAN+rVV10": 2.95, "PBEsol": 2.55, "LDA": 2.52, "HSE06": 4.16, "dielectric-dependent hybrid": 4.24}], "agreement": {"margin": 0.02, "all methods": {"on_each_member's_sign": {"agree": 5, "disagree": 0}, "on_each_pair's_order": {"agree": 8, "disagree": 0, "too_close_to_tell": 2}}, "PBEsol against r²SCAN+rVV10": {"on_each_member's_sign": {"agree": 5, "disagree": 0}, "on_each_pair's_order": {"agree": 9, "disagree": 0, "too_close_to_tell": 1}, "mean_difference": -0.36, "mean_absolute_difference_as_percent_of_the_mean_size": 12.8, "mean_absolute_difference_in_changes_between_members_as_percent_of_their_mean_size": 14.6}, "LDA against r²SCAN+rVV10": {"on_each_member's_sign": {"agree": 5, "disagree": 0}, "on_each_pair's_order": {"agree": 9, "disagree": 0, "too_close_to_tell": 1}, "mean_difference": -0.43, "mean_absolute_difference_as_percent_of_the_mean_size": 15.3, "mean_absolute_difference_in_changes_between_members_as_percent_of_their_mean_size": 3.8}, "HSE06 against r²SCAN+rVV10": {"on_each_member's_sign": {"agree": 5, "disagree": 0}, "on_each_pair's_order": {"agree": 9, "disagree": 0, "too_close_to_tell": 1}, "mean_difference": 1.22, "mean_absolute_difference_as_percent_of_the_mean_size": 43.5, "mean_absolute_difference_in_changes_between_members_as_percent_of_their_mean_size": 5.1}, "dielectric-dependent hybrid against r²SCAN+rVV10": {"on_each_member's_sign": {"agree": 5, "disagree": 0}, "on_each_pair's_order": {"agree": 9, "disagree": 0, "too_close_to_tell": 1}, "mean_difference": 1.28, "mean_absolute_difference_as_percent_of_the_mean_size": 45.5, "mean_absolute_difference_in_changes_between_members_as_percent_of_their_mean_size": 36.9}}}]}